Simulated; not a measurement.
{"formula": "CoF2", "space_group": "Pa-3", "property": "relaxed structure and formation energy", "method": {"name": "r²SCAN+U (U = 2.3 eV on Co)", "program": "dft", "known_error": "On oxides and halides with a U in our tests, it missed measured formation enthalpies by 0.03 eV per atom and volumes by 1% on average. Its competing phases and elements may have used one too. Put on one zero, their energies agreed within 0.13 meV per atom in nine of ten, but about one magnetic run in fifty ended in another state."}, "notes": ["A learned potential took the relaxation's first steps, and DFT finished it. No distortion of lower symmetry was looked for, except any that an order of spins or orbitals brings, so the crystal may be unstable against one.", "The hull is built from a list of measured and predicted phases of these elements, in the same method. Most of those were relaxed by a learned potential and then loosely by DFT, which in a few left the potential's cell as it was.", "The energies of the metals with a U, and of O₂, F₂ and Cl₂, each have a shift that is fitted to measured formation enthalpies.", "In our tests on fluorides of Cr and Co, the method favoured the metal's higher valence by about 0.2 eV per metal atom, which bears on the energy above the hull.", "The formation energy is relative to Co's fitted energy and F₂'s fitted energy.", "In our tests on five chlorides and bromides, the gap in r²SCAN with a U was up to 1.5 eV too narrow. We have tested no fluoride, whose gap may be several eV too narrow.", "r²SCAN+U can choose the wrong magnetic order, or give one to a crystal that really has none."], "caution": "Some of these results are doubtful; see the notes after them.", "values": {"formation_energy_eV_per_atom": -2.338, "energy_above_hull_meV_per_atom": 25, "band_gap_eV": 3.95, "gap_is_direct": true, "least_direct_gap_eV": 3.95, "density_g_per_cm3": 4.99, "volume_Å3_per_atom": 10.75, "magnetic_order": "antiferromagnetic", "kind_of_order_is_decided_in_this_method": true, "net_moment_μB_per_formula_unit": 0.0, "dimensions_of_bonding": 3, "is_polar": false, "nearest_neighbours_Å": {"Co–F": 2.06}, "neighbours": {"Co": "6 F at 2.06 Å [CoF₆ octahedron, angles 81 to 99°]", "F": "3 Co at 2.06 Å"}, "shortest_distances_of_other_pairs_Å": {"Co–Co": 3.57}, "lowest_mixture_of_other_formulas": [{"formula": "Co2F5", "space_group": "Fdd2", "share_of_atoms": 0.933, "formation_energy_eV_per_atom": -2.141, "structure_is_from": "OQMD"}, {"formula": "Co", "share_of_atoms": 0.067}], "energy_above_that_mixture_meV_per_atom": -340}, "measured": ["Measured on CoF2 (tetragonal, P42/mnm): density 4.46 g/cm³.", "Measured on CoF2 (P42/mnm): density 4.5 g/cm³.", "Measured on CoF2 (P42/mnm): formation enthalpy -671.5 kJ/mol (298.15 K).", "Measured on CoF2 (P42/mnm): formation enthalpy -2.3 eV/atom (single crystal, 298 K).", "Measured on CoF2 (P42/mnm): formation enthalpy -692 kJ/mol, or -2.391 eV/atom (single crystal, 298 K).", "Measured on CoF2 (P42/mnm): volume 11.68 Å³/atom (diffraction).", "Measured on CoF2 (P42/mnm): volume 11.69 Å³/atom (diffraction)."], "structure": {"cell": {"a": 5.052}, "sites": [["Co", "4a", 0, 0, 0], ["F", "8c", 0.3342, 0.3342, 0.3342]], "relaxed_in": "r²SCAN+U (U = 2.3 eV on Co)", "before_relaxation": {"source": "a calculated one from the Materials Cloud three-dimensional crystals database, as copied in the data set Massive Atomic Diversity", "space_group": "Pa-3", "cell": {"a": 4.966}, "sites": [["Co", "4a", 0, 0, 0], ["F", "8c", 0.3454, 0.3454, 0.3454]]}}, "notes_on_the_results": {"notes": ["Through its 6 F, Co shares corners with 12 Co (Co–F–Co 120°).", "The crystal lies 25 meV per atom above another structure of this formula, a measured one (COD 2103614) in space group P4_2/mnm. That structure has a formation energy of −2.363 eV per atom and 11.7 Å³ per atom, and is listed with 6 atoms in its primitive cell. On its own mesh of k-points, that structure's gap is 3.8 eV in r²SCAN+U (a full calculation may find another magnetic order, and a gap that differs by about 1 eV).", "The lowest calculated mixture of competing phases rests on the fitted energy of Co, with which that metal's compounds are usually off by 0.1 eV for each of its atoms, and seldom by over 0.3. Alloys and other metal-rich compounds of Co are left out in r²SCAN+U, and one of them might lower the mixture.", "Occupations of the d shells' natural orbitals, out of 1 for each spin, with U = 2.3 eV on Co: Co, majority 1.00 × 5 and minority 1.00 × 2, 0.08 × 2, 0.02.", "The electrons with a U may settle in several states, and this is the lowest that a search found in this cell.", "The band gap is direct, at Γ."]}, "run_times": {"relaxation_and_ground_state": ["r²SCAN+U single point, 2 runs (12 atoms, 5×5×5 k-mesh, spin-polarised): 14 to 18 s each on 4 vCPUs (AMD EPYC).", "r²SCAN+U search for the lowest filling of the orbitals, 2 runs (12 atoms, 3×3×3 k-mesh, spin-polarised, light settings): 11 s to 3.4 min each on 4 vCPUs (AMD EPYC).", "r²SCAN+U single point, 16 runs: from 3 s (12 atoms, 5×5×5 k-mesh, light settings) to 25 s (12 atoms, 5×5×5 k-mesh, spin-polarised) on 4 vCPUs (AMD EPYC), summing to 3.3 min.", "r²SCAN+U single point, 3 runs (spin-polarised): from 6 s (24 atoms, 4×4×4 k-mesh, light settings) to 21 s (12 atoms, 432 k-points) on 16 vCPUs (AMD EPYC), summing to 39 s.", "r²SCAN+U relaxation (12 atoms, 5×5×5 k-mesh, spin-polarised, 5 steps): 14 s on 4 vCPUs (AMD EPYC).", "r²SCAN+U single point with band energies, 2 runs (12 atoms, 432 k-points, spin-polarised): 13 s (bands at 10 k-points) and 20 s (bands at 134 k-points) on 16 vCPUs (AMD EPYC).", "Together these used 50 vCPU-minutes."]}}